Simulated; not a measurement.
{"formula": "Hg3SiO2F6", "space_group": "P-3m1", "property": "electric field gradients and quadrupole couplings", "method": {"name": "r²SCAN+rVV10", "program": "dft", "known_error": "These runs use's own PAW data, which differ from the ground state's."}, "notes": ["The gradients are for atoms at rest. Vzz is the tensor's principal value of largest size. A coupling is the size of eQVzz/h, for the isotope's tabulated quadrupole moment Q (Stone, IAEA, INDC(NDS)-0833, 2021).", "Spin–orbit coupling is left out, which can move the gradients at and beside Hg. In our tests it moved some heavy elements' by next to nothing, and Bi's in Bi₂Se₃ by over half.", "We haven't compared a gradient at Hg with measurement, so the known error doesn't cover it.", "The remaining notes are on the crystal's structure and ground state.", "The gap of a halide in r²SCAN+rVV10 is typically 25 to 35% too narrow, by our tests."], "values": {"sites": {"Hg": {"Vzz_1e21_V_per_m2": -51.5, "asymmetry": 0.25, "Vzz_axis": "towards a neighbouring O", "isotope": "201Hg", "quadrupole_coupling_size_MHz": 482, "highest_NQR_line_MHz": 243}, "Si": {"Vzz_1e21_V_per_m2": 0.22, "asymmetry": 0.0}, "O": {"Vzz_1e21_V_per_m2": -10.0, "asymmetry": 0.0, "isotope": "17O", "quadrupole_coupling_size_MHz": 6.2, "highest_NQR_line_MHz": 1.86}, "F": {"Vzz_1e21_V_per_m2": 12.4, "asymmetry": 0.23}}}, "structure": {"cell": {"a": 6.755, "c": 4.601}, "sites": [["Hg", "3e", 0.5, 0, 0], ["Si", "1b", 0, 0, 0.5], ["O", "2d", "1/3", "2/3", 0.1341], ["F", "6i", 0.1193, 0.8807, 0.7096]], "relaxed_in": "r²SCAN+rVV10", "starting_structure": "a calculated one, made by putting other elements into a structure from the Materials Project or the Crystallography Open Database and relaxing it with the learned potential PET-OMat"}, "ground_state": {"method": "r²SCAN+rVV10", "program": "dft", "energy_above_hull_meV_per_atom": 0, "magnetic_order": "none"}, "run_times": {"this_property": ["r²SCAN+rVV10 single point with electric field gradients (12 atoms, 243 k-points): 38 s on 4 vCPUs (Intel Xeon)."]}}